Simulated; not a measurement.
{"formula": "Ba2CePaO6", "space_group": "Fm-3m", "property": "electric field gradients and quadrupole couplings", "method": {"name": "r²SCAN", "program": "dft", "known_error": "In our tests on 74 crystals, none a known magnet or with a U, 83 quadrupole couplings lay typically 10% from the measured ones, but small ones can be far off, and in four salts with nearly degenerate d orbitals Fe's Mössbauer splittings were mostly 1.6 to 3 times too large."}, "notes": ["The gradients are for atoms at rest. Vzz is the tensor's principal value of largest size. A coupling is the size of eQVzz/h, for the isotope's tabulated quadrupole moment Q (Stone, IAEA, INDC(NDS)-0833, 2021).", "Spin–orbit coupling is left out, which can move the gradients at and beside Ce and Pa. In our tests it moved some heavy elements' by next to nothing, and Bi's in Bi₂Se₃ by over half.", "The gradients are those of the magnetic state, whose order, uneven filling of the orbitals or slight distortion can give a site a gradient or an asymmetry that the structure's symmetry forbids. Where it makes a site's atoms differ, the largest is given. An NQR line leaves out the hyperfine field of that order, which would split it.", "The remaining notes are on the crystal's structure and ground state.", "Few compounds of Pa have been made, so a missing competing phase is likelier than usual.", "r²SCAN leaves the 4f electron of trivalent Ce at the Fermi level, which can make an insulator a metal. A partly filled 4f shell has several states in r²SCAN, and a calculation can end in one that is up to 0.1 eV per atom above the lowest.", "Beside the open 4f shell of trivalent Ce, Eu or Yb, the gap in r²SCAN usually opens at the 4f levels, and was 4 to 8 times too narrow in our tests on five oxides.", "r²SCAN can choose the wrong magnetic order, or give one to a crystal that really has none."], "caution": "The crystal's structure or ground state is in some doubt; see the notes after the results.", "values": {"sites": {"Ba": {"Vzz_1e21_V_per_m2": 0.0}, "Ce": {"Vzz_1e21_V_per_m2": 0.0}, "Pa": {"Vzz_1e21_V_per_m2": 0.0}, "O": {"Vzz_1e21_V_per_m2": -3.38, "asymmetry": 0.0, "Vzz_axis": "along ⟨100⟩ (along its bonds to Ce and Pa)", "isotope": "17O", "quadrupole_coupling_size_MHz": 2.09, "highest_NQR_line_MHz": 0.627}}}, "structure": {"cell": {"a": 8.985}, "sites": [["Ba", "8c", 0.25, 0.25, 0.25], ["Ce", "4a", 0, 0, 0], ["Pa", "4b", 0.5, 0.5, 0.5], ["O", "24e", 0.2588, 0, 0]], "relaxed_in": "r²SCAN", "starting_structure": "a calculated one from the Materials Project"}, "ground_state": {"method": "r²SCAN", "program": "dft", "energy_above_hull_meV_per_atom": 70, "magnetic_order": "ferromagnetic", "kind_of_order_is_decided_in_this_method": false}, "notes_on_the_results": {"notes": ["Among the atoms of O, Vzz lies along 3 different directions.", "By Löwdin's projections, O's p orbital along the axis of Vzz holds 1.61 electrons, and the two across it 1.63 each on average. These counts move charge from anions to cations, so they compare only between sites with like neighbours, and to about 0.03 electron. In our tests an imbalance of under 0.2 electron followed the gradient poorly.", "The remaining notes are on the crystal's structure and ground state.", "The crystal lies 70 meV per atom above another structure of this formula, one built by analogy with a form of Ba₂LaTaO₆, in space group P2_1/c.", "The magnetic order is undecided, since the lowest states are too close to rank with confidence."]}, "run_times": {"this_property": ["r²SCAN single point with electric field gradients (10 atoms, 6×6×6 k-mesh, spin-polarised): 49 s on 4 vCPUs (Intel Xeon).", "r²SCAN single point (10 atoms, 6×6×6 k-mesh, spin-polarised): 42 s on 4 vCPUs (Intel Xeon).", "Together these used 6.1 vCPU-minutes."]}}